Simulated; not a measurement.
{"formula": "HfZr3O8", "space_group": "P-1", "property": "relaxed structure and formation energy", "method": {"name": "r²SCAN", "program": "dft", "known_error": "On oxides and halides in our tests, it missed measured formation enthalpies by 0.07 eV per atom and volumes by 1% on average. Its competing phases and elements may have used one too. Put on one zero, their energies agreed within 0.13 meV per atom in nine of ten, but about one magnetic run in fifty ended in another state."}, "notes": ["A learned potential took the relaxation's first steps, and DFT finished it. No distortion of lower symmetry was looked for, except any that an order of spins or orbitals brings, so the crystal may be unstable against one.", "The values with spin–orbit coupling rest on a further run, with no atom moved. All the others leave it out.", "The hull is built from a list of measured and predicted phases of these elements, in the same method. Most of those were relaxed by a learned potential and then loosely by DFT, which in a few left the potential's cell as it was.", "In our tests the cohesive energies of 22 transition metals missed by 0.4 eV per atom on average, and a compound carries its elements' errors in proportion.", "A label such as Zr1 counts that element's sites, in the structure's order.", "The formation energy is relative to hcp Hf, ω-Zr (lower in r²SCAN than its usual form) and O₂ molecules.", "Our list of phases has no other structure of this formula, so none was compared.", "The gap in r²SCAN is typically 20 to 30% too narrow, by our tests."], "structure": {"cell": {"a": 5.144, "b": 5.322, "c": 10.43, "alpha": 89.94, "beta": 89.92, "gamma": 80.59}, "sites": [["Hf", "2i", 0.2236, 0.2091, 0.2291], ["Zr", "2i", 0.2233, 0.2091, 0.7292], ["Zr", "2i", 0.2245, 0.7098, 0.021], ["Zr", "2i", 0.224, 0.7095, 0.5214], ["O", "2i", 0.0488, 0.9766, 0.8782], ["O", "2i", 0.0497, 0.4786, 0.8709], ["O", "2i", 0.052, 0.9795, 0.3781], ["O", "2i", 0.0527, 0.4774, 0.3706], ["O", "2i", 0.4295, 0.3435, 0.583], ["O", "2i", 0.4305, 0.3447, 0.0842], ["O", "2i", 0.4308, 0.8467, 0.1667], ["O", "2i", 0.4322, 0.8427, 0.6669]], "relaxed_in": "r²SCAN", "before_relaxation": {"source": "an ordered model of a disordered alloy, made by putting other elements into a structure from the Materials Project or the Crystallography Open Database and relaxing it with the learned potential PET-OMat", "space_group": "P-1", "cell": {"a": 5.186, "b": 5.369, "c": 10.449, "alpha": 89.93, "beta": 89.9, "gamma": 80.15}, "sites": [["Hf", "2i", 0.2241, 0.2086, 0.2286], ["Zr", "2i", 0.2235, 0.2085, 0.7288], ["Zr", "2i", 0.2253, 0.7093, 0.0216], ["Zr", "2i", 0.2245, 0.7092, 0.522], ["O", "2i", 0.0464, 0.9749, 0.8777], ["O", "2i", 0.0477, 0.478, 0.8713], ["O", "2i", 0.051, 0.9785, 0.3774], ["O", "2i", 0.0516, 0.4756, 0.3709], ["O", "2i", 0.4339, 0.3501, 0.587], ["O", "2i", 0.435, 0.3515, 0.0886], ["O", "2i", 0.4356, 0.854, 0.1625], ["O", "2i", 0.4371, 0.8493, 0.663]]}}, "values": {"formation_energy_eV_per_atom": -3.757, "energy_above_hull_meV_per_atom": 0, "cohesive_energy_eV_per_atom": 7.6, "band_gap_eV": 4.23, "gap_is_direct": false, "least_direct_gap_eV": 4.28, "density_g_per_cm3": 6.84, "volume_Å3_per_atom": 11.74, "magnetic_order": "none", "formation_energy_with_spin_orbit_eV_per_atom": -3.756, "band_gap_with_spin_orbit_eV": 4.23, "least_direct_gap_with_spin_orbit_eV": 4.28, "dimensions_of_bonding": 3, "is_polar": false, "nearest_neighbours_Å": {"Hf–O": 2.05, "Zr–O": 2.05}, "neighbours": {"Hf": "7 O at 2.05 to 2.25 Å", "Zr1, Zr2 and Zr3": "7 O at 2.05 to 2.27 Å", "O1 and O4": "3 Zr at 2.15 to 2.27 Å and 1 Hf at 2.14 to 2.16 Å", "O2 and O3": "3 Zr at 2.15 to 2.27 Å and 1 Hf at 2.24 to 2.25 Å", "O5": "3 Zr (1 at 2.05, 1 at 2.07 and 1 at 2.16 Å)", "O6 and O8": "1 Hf at 2.05 to 2.06 Å and 2 Zr at 2.05 to 2.17 Å", "O7": "2 Zr at 2.06 and 2.07 Å and 1 Hf at 2.15 Å"}, "shortest_distances_of_other_pairs_Å": {"Zr–Zr": 3.34, "Hf–Zr": 3.34}, "lowest_mixture_of_other_formulas": [{"formula": "ZrO2", "space_group": "P2_1/c", "share_of_atoms": 0.75, "formation_energy_eV_per_atom": -3.742, "structure_is_from": "the Materials Project"}, {"formula": "HfO2", "space_group": "P2_1/c", "share_of_atoms": 0.25, "formation_energy_eV_per_atom": -3.802, "structure_is_from": "the Materials Project"}], "energy_above_that_mixture_meV_per_atom": 0}, "notes_on_the_results": {"notes": ["Through its 7 O, Hf shares edges with 7 Zr, and corners with 4 Zr. Through its 7 O, Zr1 shares edges with 3 Hf and 4 Zr, and corners with 4 Zr. Through its 7 O, Zr2 shares edges with 3 Hf and 4 Zr, and corners with 1 Hf and 3 Zr. Through its 7 O, Zr3 shares edges with 1 Hf and 6 Zr, and corners with 3 Hf and 1 Zr.", "No moments survive from a start with parallel spins.", "The band gap is indirect, from Γ to the zone-boundary point k = (0.5, 0, 0). The least direct gap lies at a point near k = (0.47, −0.15, 0.01). Here k is in the reciprocal axes of the conventional cell."]}, "run_times": {"relaxation_and_ground_state": ["The learned potential PET-MAD, first guess at the structure, which DFT may not use (24 atoms): 13 s on 4 vCPUs (Intel Xeon).", "r²SCAN single point, 2 runs (24 atoms): 12 s (40 k-points, spin-polarised) and 17 s (147 k-points) on 16 vCPUs (AMD EPYC).", "r²SCAN single point (24 atoms, 24 k-points): 13 s on 4 vCPUs (AMD EPYC).", "r²SCAN relaxation (24 atoms, 40 k-points, 6 steps): 12 s on 16 vCPUs (AMD EPYC).", "r²SCAN single point with band energies, 3 runs (24 atoms, 40 k-points): from 8 s (bands at 15 k-points) to 19 s (bands at 131 k-points) on 16 vCPUs (AMD EPYC), summing to 36 s.", "r²SCAN+SOC single point with band energies (24 atoms, 24 k-points, bands at 15 k-points): 18 s on 16 vCPUs (AMD EPYC).", "Together these used 27 vCPU-minutes."]}}